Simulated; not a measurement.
{"formula": "Y2Pt2Si", "space_group": "C2/c", "property": "electric field gradients and quadrupole couplings", "method": {"name": "r²SCAN", "program": "dft", "known_error": "These runs use's own PAW data, which differ from the ground state's."}, "notes": ["The gradients are for atoms at rest. Vzz is the tensor's principal value of largest size.", "Spin–orbit coupling is left out, which can move the gradients at and beside Pt. In our tests it moved some heavy elements' by next to nothing, and Bi's in Bi₂Se₃ by over half.", "We haven't compared a gradient at Pt with measurement, so the known error doesn't cover it."], "caution": "Some of these results are doubtful; see the notes after them.", "structure": {"cell": {"a": 9.613, "b": 5.535, "c": 7.733, "beta": 103.78}, "sites": [["Y", "8f", 0.1514, 0.1277, 0.154], ["Pt", "8f", 0.1279, 0.3767, 0.4945], ["Si", "4e", 0, 0.6544, 0.25]], "relaxed_in": "r²SCAN", "starting_structure": "a calculated one from the Alexandria database"}, "values": {"sites": {"Y": {"Vzz_1e21_V_per_m2": 5.37, "asymmetry": 0.93}, "Pt": {"Vzz_1e21_V_per_m2": 30.3, "asymmetry": 0.35, "Vzz_axis": "at 84° to its shortest bond (to Si)"}, "Si": {"Vzz_1e21_V_per_m2": 0.81, "asymmetry": 0.48}}}, "ground_state": {"method": "r²SCAN", "program": "dft", "energy_above_hull_meV_per_atom": 102, "magnetic_order": "none"}, "notes_on_the_results": {"notes": ["By Löwdin's projections in the DFT code, Pt's d orbitals hold 8.98 electrons, and dxy + dx²−y² − (dxz + dyz)/2 − dz² is −0.09, with z along the axis of Vzz. These counts move charge from anions to cations, so they compare only between sites with like neighbours, and to about 0.03 electron. A positive imbalance makes Vzz more positive, but uneven p orbitals, which aren't counted, often outweigh it.", "The gradient at Pt is what is left of large parts that cancel.", "At Y and Si, a coarser mesh of k-points may change the gradient by up to a quarter, or by 0.04 × 10²¹ V/m² where it is small.", "Where the asymmetry is near 1, Vzz's sign and axis say little."]}, "run_times": {"this_property": ["r²SCAN single point with electric field gradients (10 atoms, 2,250 k-points): 38 s on 16 vCPUs (Intel Xeon).", "r²SCAN single point with electric field gradients on a coarser k-mesh as a check (10 atoms, 1,008 k-points): 1.7 min on 4 vCPUs (Intel Xeon).", "r²SCAN single point (10 atoms, 450 k-points): 12 s on 16 vCPUs (AMD EPYC).", "Together these used 20 vCPU-minutes."]}}